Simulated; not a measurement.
{"formula": "Rb2Sb3", "space_group": "Fmmm", "property": "orbital make-up of the electronic states", "method": {"name": "r²SCAN+rVV10, with Löwdin's projections of the states", "program": "our DFT code", "known_error": "In our tests on 61 crystals, our DFT code and VASP agreed within 0.05 eV on a centre and 1 point on a share nine times in ten, but another choice of orbitals often changes a share by 10 to 60% of itself, and typically moves a centre by 0.1 eV, or by 0.3 for an early metal's d and 0.7 for a metal's p."}, "notes": ["Our DFT code projects the states on free atoms' orbitals, made orthogonal by Löwdin's method, and our own script averages over energy, so counts and shares are approximate.", "A shell's centre is the mean energy of the middle 80% of its filled states, over all its element's atoms, and its marks are the means around their 10% and 90% points. Its count includes its share of the bonds, so a formally empty shell has one too.", "Energies are from the valence-band top, and states are counted down to −17 eV. A shell may have gaps between its marks, so its centre is a mean and needn't be a level. Weight in a distant band can pull a mark far out, and the centre too.", "The shares of the highest filled and the lowest empty state are means over any states that are degenerate with them. Those within 0.3 eV can differ, since a flatter band nearby can outweigh that state.", "The rest of the states lies in shells that aren't named, such as most elements' outer s, or in no orbital, as between the atoms. Most metals' empty p shells aren't projected on, so their neighbours' counts and shares take in part of that weight.", "These states are calculated without spin–orbit coupling, which would split Rb 4p and Sb 5p."], "caution": "The crystal's structure or ground state is in some doubt; see the notes after the results.", "structure": {"cell": {"a": 9.246, "b": 11.065, "c": 16.239}, "sites": [["Rb", "8f", 0.25, 0.25, 0.25], ["Rb", "8h", 0, 0.2403, 0], ["Sb", "8i", 0, 0, 0.1706], ["Sb", "16n", 0.2373, 0, 0.4142]], "relaxed_in": "r²SCAN+rVV10", "starting_structure": "a calculated one, made by putting other elements into a structure from the Materials Project or the Crystallography Open Database and relaxing it with the learned potential PET-OMat"}, "values": {"filled_shells": {"Rb 4p": {"electrons_per_atom": 6.0, "centre_eV": -12.17, "lower_mark_eV": -12.3, "upper_mark_eV": -11.9}, "Sb 5s": {"electrons_per_atom": 1.7, "centre_eV": -9.12, "lower_mark_eV": -11.3, "upper_mark_eV": -5.3}, "Sb 5p": {"electrons_per_atom": 3.7, "centre_eV": -2.36, "lower_mark_eV": -6.2, "upper_mark_eV": -0.7}}, "shares_within_0.3_eV_of_the_valence_band_top_percent": {"Sb 5p": 95, "the rest": 5}, "shares_within_0.3_eV_of_the_conduction_band_bottom_percent": {"Sb 5p": 88, "Sb 5s": 2, "the rest": 9}, "shares_of_the_highest_filled_state_percent": {"Sb 5p": 97, "the rest": 3}, "shares_of_the_lowest_empty_state_percent": {"Sb 5p": 92, "the rest": 8}}, "ground_state": {"method": "r²SCAN+rVV10", "program": "our DFT code", "energy_above_hull_meV_per_atom": 13, "magnetic_order": "none"}, "notes_on_the_results": {"notes": ["The highest energy at which Rb 4p holds most of the states is −11.93 eV, and the next band begins 0.55 eV above that.", "The remaining notes are on the crystal's structure and ground state.", "In r²SCAN+rVV10, a gap as narrow as this crystal's is often half the real one, or less."]}, "run_times": {"this_property": ["Our DFT code, r²SCAN+rVV10 single point with density of states (10 atoms, 5×5×5 k-mesh, 9×9×9 k-mesh for the density of states): 65 s on 16 vCPUs (Intel Xeon)."]}}